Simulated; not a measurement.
{"formula": "WNiPt2", "space_group": "Pmmm", "property": "orbital make-up of the electronic states", "method": {"name": "r²SCAN, with Löwdin's projections of the states", "program": "our DFT code", "known_error": "In our tests on 61 crystals, our DFT code and VASP agreed within 0.05 eV on a centre and 1 point on a share nine times in ten, but another choice of orbitals often changes a share by 10 to 60% of itself, and typically moves a centre by 0.1 eV, or by 0.3 for an early metal's d and 0.7 for a metal's p."}, "notes": ["Our DFT code projects the states on free atoms' orbitals, made orthogonal by Löwdin's method, and our own script averages over energy, so counts and shares are approximate.", "A shell's centre is the mean energy of the middle 80% of its filled states, over all its element's atoms, and its marks are the means around their 10% and 90% points. Its count includes its share of the bonds, so a formally empty shell has one too.", "Energies are from the Fermi level, and states are counted down to −12 eV, or −17 for W 5d. A shell may have gaps between its marks, so its centre is a mean and needn't be a level. Weight in a distant band can pull a mark far out, and the centre too.", "Densities of states are of both spins, and are converged to about 5%, except beside narrow peaks and in dips. Those at the Fermi level are averaged over about 0.1 eV, so beside a steep edge they take in its tail.", "The rest of the states lies in shells that aren't named, such as most elements' outer s, or in no orbital, as between the atoms. Most metals' empty p shells aren't projected on, so their neighbours' counts and shares take in part of that weight.", "These states are calculated without spin–orbit coupling, which would split Pt 5d and W 5d."], "values": {"filled_shells": {"W 5d": {"electrons_per_atom": 4.9, "centre_eV": -3.6, "lower_mark_eV": -6.8, "upper_mark_eV": -0.7}, "Ni 3d": {"electrons_per_atom": 8.9, "centre_eV": -1.57, "lower_mark_eV": -3.7, "upper_mark_eV": -0.5}, "Pt 5d": {"electrons_per_atom": 8.8, "centre_eV": -4.49, "lower_mark_eV": -6.7, "upper_mark_eV": -1.8}}, "states_at_the_fermi_level_per_eV_per_atom": 0.69, "mean_states_per_eV_per_atom_in_ranges_from_the_fermi_level": {"−1.5 to 0 eV": 1.16, "−0.3 to 0 eV": 0.74, "0 to 0.3 eV": 0.66, "0 to 1.5 eV": 0.68}, "shares_at_the_fermi_level_percent": {"W 5d": 34, "Ni 3d": 30, "Pt 5d": 27, "the rest": 9}, "states_at_the_fermi_level_per_eV_per_atom_of_its_element": {"W 5d": 0.93, "Ni 3d": 0.83, "Pt 5d": 0.36}}, "structure": {"cell": {"a": 2.736, "b": 3.866, "c": 5.345}, "sites": [["W", "1a", 0, 0, 0], ["Ni", "1c", 0, 0, 0.5], ["Pt", "2t", 0.5, 0.5, 0.2537]], "relaxed_in": "r²SCAN", "starting_structure": "a calculated one from the Alexandria database"}, "ground_state": {"method": "r²SCAN", "program": "our DFT code", "energy_above_hull_meV_per_atom": 57, "magnetic_order": "none"}, "notes_on_the_results": {"notes": ["Within 1.5 eV of the Fermi level the density of states, per eV and atom and averaged over about 0.1 eV, is highest (1.69) at −0.75 eV. Within 1.5 eV of the Fermi level it is lowest (0.49) at +0.95 eV."]}, "run_times": {"this_property": ["Our DFT code, r²SCAN single point with density of states (4 atoms, 819 k-points, 4,896-point k-mesh for the density of states): 71 s on 4 vCPUs (Intel Xeon)."]}}